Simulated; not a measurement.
{"formula": "BiZrGe2O8", "space_group": "I-4m2", "property": "relaxed structure and formation energy", "method": {"name": "r²SCAN", "program": "dft", "known_error": "On oxides and halides in our tests, it missed measured formation enthalpies by 0.07 eV per atom and volumes by 1% on average. Its competing phases and elements may have used any of our builds. Put on one zero, their energies agreed within 0.13 meV per atom in nine of ten, but about one magnetic run in fifty ended in another state."}, "notes": ["A learned potential took the relaxation's first steps, and DFT finished it. No distortion of lower symmetry was looked for, except any that an order of spins or orbitals brings, so the crystal may be unstable against one.", "The values with spin–orbit coupling rest on a further run, with no atom moved. All the others leave it out. In our tests on four compounds of Pb, formation energies lay 0.12 eV per atom below measured enthalpies on average without the coupling, and 0.03 below with it.", "The hull is built from a list of measured and predicted phases of these elements, in the same method. Most of those were relaxed by a learned potential and then loosely by DFT, which in a few left the potential's cell as it was.", "In our tests the cohesive energies of 22 transition metals missed by 0.4 eV per atom on average, and a compound carries its elements' errors in proportion.", "Without spin–orbit coupling, which lowers free atoms of Tl, Pb, Bi and Po, the cohesive energy is too high.", "The states at the Fermi level are averaged over about 0.1 eV.", "A label such as Ge1 counts that element's sites, in the structure's order.", "Our list of phases has no other structure of this formula, so none was compared."], "caution": "Some of these results are doubtful; see the notes after them.", "structure": {"cell": {"a": 6.849, "c": 6.388}, "sites": [["Bi", "2a", 0, 0, 0], ["Zr", "2c", 0, 0.5, 0.25], ["Ge", "2b", 0, 0, 0.5], ["Ge", "2d", 0, 0.5, 0.75], ["O", "8i", 0.1921, 0, 0.6816], ["O", "8i", 0.3224, 0, 0.0533]], "relaxed_in": "r²SCAN", "before_relaxation": {"source": "a calculated one from the Alexandria database", "space_group": "I-4m2", "cell": {"a": 6.943, "c": 6.449}, "sites": [["Bi", "2a", 0, 0, 0], ["Zr", "2c", 0, 0.5, 0.25], ["Ge", "2b", 0, 0, 0.5], ["Ge", "2d", 0, 0.5, 0.75], ["O", "8i", 0.1911, 0, 0.6831], ["O", "8i", 0.3239, 0, 0.0516]]}}, "values": {"formation_energy_eV_per_atom": -2.056, "energy_above_hull_meV_per_atom": 93, "cohesive_energy_eV_per_atom": 5.26, "band_gap_eV": 0.0, "states_at_fermi_level_per_eV_per_atom": 0.19, "unenhanced_sommerfeld_coefficient_mJ_per_K2_per_mol_of_atoms": 0.46, "density_g_per_cm3": 6.36, "volume_Å3_per_atom": 12.48, "magnetic_order": "none", "formation_energy_with_spin_orbit_eV_per_atom": -2.01, "band_gap_with_spin_orbit_eV": 0.0, "states_at_fermi_level_with_spin_orbit_per_eV_per_atom": 0.19, "dimensions_of_bonding": 3, "is_polar": false, "nearest_neighbours_Å": {"Ge–O": 1.75, "Zr–O": 2.15, "Bi–O": 2.23}, "neighbours": {"Bi": "8 O (4 at 2.23 and 4 at 2.42 Å)", "Zr": "8 O (4 at 2.15 and 4 at 2.29 Å)", "Ge1": "4 O at 1.75 Å [GeO₄ tetrahedron, angles 97 to 116°]", "Ge2": "4 O at 1.75 Å [GeO₄, with angles of 88 and 121°]", "O1": "1 Ge at 1.75 Å, 1 Zr at 2.15 Å (Ge–O–Zr 150°) and 1 Bi at 2.42 Å", "O2": "1 Ge at 1.75 Å, 1 Bi at 2.23 Å and 1 Zr at 2.29 Å"}, "shortest_distances_of_other_pairs_Å": {"Bi–Ge": 3.19, "Zr–Ge": 3.19, "Bi–Zr": 3.78, "Ge–Ge": 3.78}, "lowest_mixture_of_other_formulas": [{"formula": "ZrGeO4", "space_group": "I4_1/a", "share_of_atoms": 0.5, "formation_energy_eV_per_atom": -2.801, "structure_is_from": "the Materials Project"}, {"formula": "Bi4Ge3O12", "space_group": "I-43d", "share_of_atoms": 0.396, "formation_energy_eV_per_atom": -1.602, "structure_is_from": "the Materials Project"}, {"formula": "GeO2", "space_group": "P4_2/mnm", "share_of_atoms": 0.062, "formation_energy_eV_per_atom": -1.818, "structure_is_from": "the Materials Project"}, {"formula": "O2", "space_group": "C2/m", "share_of_atoms": 0.042, "formation_energy_eV_per_atom": -0.028, "structure_is_from": "the Materials Project"}], "energy_above_that_mixture_meV_per_atom": 93}, "notes_on_the_results": {"notes": ["Through its 8 O, Bi shares edges with 4 Zr and 2 Ge, and corners with 4 Ge. Through its 8 O, Zr shares edges with 4 Bi and 2 Ge, and corners with 4 Ge. Through its 4 O, Ge1 shares edges with 2 Bi, and corners with 4 Zr. Through its 4 O, Ge2 shares edges with 2 Zr, and corners with 4 Bi.", "The formation energy is relative to rhombohedral Bi, ω-Zr (lower in r²SCAN than its usual form), diamond Ge and O₂ molecules.", "No lower state came from starting with parallel spins.", "Its Fermi level lies about 0.7 eV below a gap of about 3.0 eV, with 1 hole between them for every 12 atoms.", "By the formula's charges, its Bi has a partly filled s shell, so in the real crystal those ions may split into two valences and open a gap. In our tests BaBiO₃, SrBiO₃ and BiO₂ were metals with one Bi site, but had gaps in lower forms with two."]}, "run_times": {"relaxation_and_ground_state": ["The learned potential PET-MAD, first guess at the structure, which DFT may not use (12 atoms): 15 s on 4 vCPUs (AMD EPYC).", "r²SCAN single point, 5 runs (12 atoms): from 7 s (5×5×5 k-mesh, light settings) to 22 s (576 k-points) on 4 vCPUs (AMD EPYC), summing to 66 s.", "r²SCAN relaxation (12 atoms, 256 k-points, 5 steps): 11 s on 16 vCPUs (AMD EPYC).", "r²SCAN single point with band energies (12 atoms, 7×7×7 k-mesh, bands at 149 k-points): 13 s on 16 vCPUs (AMD EPYC).", "r²SCAN single point with density of states (12 atoms, 5×5×5 k-mesh, 10×10×10 k-mesh for the density of states): 18 s on 4 vCPUs (AMD EPYC).", "r²SCAN+SOC single point with density of states (12 atoms, 5×5×5 k-mesh, 10×10×10 k-mesh for the density of states): 21 s on 16 vCPUs (AMD EPYC).", "Together these used 19 vCPU-minutes."]}}